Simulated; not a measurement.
{"formula": "AlN", "crystal": "AlN", "space_group": "P6_3mc", "property": "how much a point defect lowers the lattice thermal conductivity", "of": {"defect": "Ir on Al's site", "site": "2b (0.3333, 0.6667, 0.0017)", "charge": 2, "unpaired_electrons": 0, "guest's_distance_from_that_site_in_r²SCAN_Å": 0.2, "masses_amu": {"Ir": 192.2, "Al": 27.0}, "1e20_per_cm3_as_percent_of_the_atoms": 0.1}, "series": ["Defects on Al's site in AlN, at a charge of +2, as scatterers of heat", "Ir on Al's site in AlN, at each charge, as a scatterer of heat", "Ir on Al's site in different crystals, at a charge of +2, as a scatterer of heat"], "method": {"programs": "VASP 6.6.1 for the forces, phono3py 4.13 for three-phonon scattering and the Boltzmann equation, FourPhonon 1.3 for four-phonon scattering, and our own scripts for the sum over the three lowest branches, isotope scattering (by Tamura's formula), relaxations, force constants and T-matrix", "steps": ["The defect's spin and starting structure were taken from a separate search of ours in VASP, among several structures. By that search's energies in r²SCAN, set against HSE06's band edges, this is its stable charge for Fermi levels from 0 to 1.68 eV above the valence-band top, in a gap of 5.6 eV.", "It was relaxed in r²SCAN in supercells of 72 and 192 sites, and from r²SCAN's structure in HSE06 and in PBEsol in 72, each at that method's own lattice constants, in a uniform background charge. Since one k-point can distort a defect in the small supercell, r²SCAN relaxed it there with 3 symmetric ones, and the force that one alone then leaves was taken out of the other two methods' relaxations. Its distances and stretching constants are given for the large supercell in r²SCAN, and for the small one in the other two.", "In each of those, force constants were calculated for the guest and its first neighbours, and for any far-moved or spin-bearing atoms and their neighbours, by moves of ±0.02 Å, with symmetry used for equivalent atoms. In r²SCAN's small supercell that was done for the nearest 18 atoms, out to about the second neighbours, and every method takes the outer ones' part from there. HSE06 and PBEsol take the change from the small supercell to the large one from r²SCAN. Further out, to about 9 Å, the change in the force constants comes from the defect's strain and the pure crystal's third-order constants.", "Each phonon's rate of scattering is the T-matrix's, which holds to all orders for one defect in an endless crystal (after Mingo and others, 2010). It's averaged over the defect's orientations, multiplied by the concentration, and added to the phonon's other rates. A rate that is given for a frequency is a weighted mean over the phonons within about 12% of it, each scaled to it as the fourth power (or within about 20% and as the square, for the pure crystal's). So near a sharp resonance it can be far from the rate at that very frequency. Mass and bonds interfere, so their separate parts don't add up to the whole. A resonance here is a frequency at which one scattering channel's phase shift rises through an odd multiple of π/2, where that channel scatters as strongly as it can. It may be sharp or very broad, and is counted only if the shift goes on by at least 0.1π before it falls back. The shifts are found with the crystal's spectrum smoothed over about 0.2% of its highest frequency, so a resonance that needs a sharper feature of that spectrum, such as a flat band's edge, isn't counted. In 200 tests on coarser grids of frequencies and wavevectors, 96% gave the same result within 3%. In the others the lowest resonance moved by up to 60%, or was found on only one grid.", "The pure crystal was relaxed in each method, at 0 K and with no thermal expansion. HSE06's was relaxed in r²SCAN with the hybrid's change in the forces and stress added, as found in a supercell of 72 atoms.", "Its harmonic force constants come from moving each atom by ±0.02 Å, in r²SCAN in a supercell of 192 atoms. HSE06's and PBEsol's are those, plus the method's own difference from r²SCAN in 72 atoms. Each supercell has one k-point, away from Γ, and a cutoff of 420 eV. The dipoles' long-range part has VASP's Born charges in PBEsol, and the electronic permittivity in r²SCAN from our DFT code. It's multiplied by 1.01 in HSE06 and 0.92 in PBEsol, as fitted to their distant force constants.", "Its third- and fourth-order constants were fitted to the forces in small, randomly shaken supercells, in r²SCAN and in PBEsol. HSE06 has no fit of its own. It takes r²SCAN's, with the third order multiplied by 0.99, the ratio of the two methods' cubic forces in one shaken supercell.", "The conductivity is the lattice's alone, with three-phonon, four-phonon and natural isotope scattering, and is a mean over directions unless one is named. Relaxation times were summed over a mesh of 10,625 wavevectors, except in the three lowest branches, which our own script summed over 6,000 distinct ones that crowd towards Γ. There the three- and four-phonon rates are interpolated, with the three-phonon ones near Γ calculated on meshes two and four times as fine. For longer waves than were calculated, both are taken to fall as the square of the frequency. What the full solution of the Boltzmann equation adds to the relaxation times' result was taken from a mesh of 2,025 wavevectors, and the tunnelling between branches was added."], "known_error": "This method missed our pass mark against measurements at 300 K. For 11 impurities that give few free carriers, r²SCAN's added thermal resistivity is typically off by a factor of 1.6, either way, where the mark was 1.5. The worst three are off by 2.5 to 3, and the conductivity itself typically by 22%. Of 21 pairs of their samples that differ clearly, 15 are in the right order. A twelfth impurity gave no result. It's much worse for dopants that give free carriers. For five in Si, 3C-SiC and GaN, the measured added resistivity is typically four times r²SCAN's, and can be far more, probably because the carriers' own scattering is left out. So these values aren't those of a crystal with that many free carriers. The change in the force constants is cut off beyond the nearest atoms, in every method alike. Against r²SCAN's own forces for a frozen sound wave, on ten dopants, that put the bonds' part of the scattering off by about 10% in the middle of the acoustic band, and by a typical factor of 1.5 (2.7 at worst) at the lowest frequencies tested, either way. Against published calculations of 12 defects, r²SCAN's added resistivity is within 40% for nine. For three shallow dopants it's about two to four times smaller than theirs, which we haven't explained."}, "results": {"r²SCAN": {"mean_conductivity_at_300_K_without_free_carriers_W_per_m_K": {"pure": 339, "1e17 per cm³": 335, "1e18 per cm³": 310, "1e19 per cm³": 232, "1e20 per cm³": 97.5, "1e21 per cm³": 23.1}, "defects_per_cm3_that_lower_it_by": {"a tenth": 1.3e+18, "half": 3e+19}, "with_1e20_defects_per_cm3": {"fall_at_300_K_percent": 71, "added_thermal_resistivity_at_300_K_m_K_per_kW": 7.3, "conductivity_at_300_K_with_part_of_the_scattering_W_per_m_K": {"the change of mass alone": 117, "the change of the bonds alone": 190}, "other_conductivities_W_per_m_K": {"across c, at 300 K": {"pure": 347, "with_defects": 96.9}, "along c, at 300 K": {"pure": 324, "with_defects": 98.6}, "at 200 K": {"pure": 724, "with_defects": 117}, "at 400 K": {"pure": 219, "with_defects": 83.1}, "at 600 K": {"pure": 129, "with_defects": 63.7}, "with boundaries that limit free paths to 20 nm, at 300 K": {"pure": 36.8, "with_defects": 27.0}, "with boundaries that limit free paths to 100 nm, at 300 K": {"pure": 103, "with_defects": 52.1}, "with boundaries that limit free paths to 1000 nm, at 300 K": {"pure": 227, "with_defects": 73.0}}, "below_which_half_of_the_heat_is_carried_by_relaxation_times_at_300_K": {"frequency_THz": {"pure": 5.4}, "free_path_nm": {"pure": 280}}, "mean_scattering_rates_of_phonons_at_300_K_per_ns": {"2 THz": {"by_the_defects": 75, "by_their_mass_alone": 8.2, "by_their_bonds_alone": 0.53, "in_the_pure_crystal": 3.2}, "3 THz": {"by_the_defects": 270, "by_their_mass_alone": 160, "by_their_bonds_alone": 3.8, "in_the_pure_crystal": 7.0}, "4 THz": {"by_the_defects": 230, "by_their_mass_alone": 530, "by_their_bonds_alone": 26, "in_the_pure_crystal": 13}, "6 THz": {"by_the_defects": 74, "by_their_mass_alone": 86, "by_their_bonds_alone": 70, "in_the_pure_crystal": 32}, "8 THz": {"by_the_defects": 110, "by_their_mass_alone": 56, "by_their_bonds_alone": 98, "in_the_pure_crystal": 63}, "12 THz": {"by_the_defects": 140, "by_their_mass_alone": 76, "by_their_bonds_alone": 90, "in_the_pure_crystal": 150}}}, "lowest_resonance": {"frequency_THz": 2.3}, "the_guest's_neighbours": [{"to": "3 N", "distance_Å": 1.93, "stretching_constant_eV_per_Å2": 15.5}, {"to": "1 N", "distance_Å": 2.04, "stretching_constant_eV_per_Å2": 9.1}], "Al's_neighbours_in_the_pure_crystal": [{"to": "3 N", "distance_Å": 1.89, "stretching_constant_eV_per_Å2": 9.0}, {"to": "1 N", "distance_Å": 1.9, "stretching_constant_eV_per_Å2": 8.2}], "principal_stiffnesses_against_moving_that_atom_alone_eV_per_Å2": {"Ir": [16.1, 31.6, 31.6], "Al in the pure crystal": [20.8, 23.0, 23.0]}}, "HSE06": {"mean_conductivity_at_300_K_without_free_carriers_W_per_m_K": {"pure": 334, "1e17 per cm³": 330, "1e18 per cm³": 307, "1e19 per cm³": 228, "1e20 per cm³": 95.5, "1e21 per cm³": 22.6}, "defects_per_cm3_that_lower_it_by": {"a tenth": 1.3e+18, "half": 3e+19}, "with_1e20_defects_per_cm3": {"fall_at_300_K_percent": 71, "added_thermal_resistivity_at_300_K_m_K_per_kW": 7.5, "conductivity_at_300_K_with_part_of_the_scattering_W_per_m_K": {"the change of mass alone": 116, "the change of the bonds alone": 188}, "other_conductivities_W_per_m_K": {"across c, at 300 K": {"pure": 342, "with_defects": 95.2}, "along c, at 300 K": {"pure": 320, "with_defects": 96.1}, "at 200 K": {"pure": 712, "with_defects": 114}, "at 400 K": {"pure": 216, "with_defects": 81.6}, "at 600 K": {"pure": 127, "with_defects": 62.6}, "with boundaries that limit free paths to 20 nm, at 300 K": {"pure": 36.8, "with_defects": 26.9}, "with boundaries that limit free paths to 100 nm, at 300 K": {"pure": 102, "with_defects": 51.5}, "with boundaries that limit free paths to 1000 nm, at 300 K": {"pure": 224, "with_defects": 71.6}}, "below_which_half_of_the_heat_is_carried_by_relaxation_times_at_300_K": {"frequency_THz": {"pure": 5.3}, "free_path_nm": {"pure": 280}}, "mean_scattering_rates_of_phonons_at_300_K_per_ns": {"2 THz": {"by_the_defects": 150, "by_their_mass_alone": 8.6, "by_their_bonds_alone": 0.81, "in_the_pure_crystal": 3.3}, "3 THz": {"by_the_defects": 210, "by_their_mass_alone": 170, "by_their_bonds_alone": 6.8, "in_the_pure_crystal": 7.1}, "4 THz": {"by_the_defects": 270, "by_their_mass_alone": 510, "by_their_bonds_alone": 61, "in_the_pure_crystal": 14}, "6 THz": {"by_the_defects": 78, "by_their_mass_alone": 84, "by_their_bonds_alone": 57, "in_the_pure_crystal": 32}, "8 THz": {"by_the_defects": 110, "by_their_mass_alone": 58, "by_their_bonds_alone": 93, "in_the_pure_crystal": 65}, "12 THz": {"by_the_defects": 150, "by_their_mass_alone": 76, "by_their_bonds_alone": 91, "in_the_pure_crystal": 150}}}, "lowest_resonance": {"frequency_THz": 2.2}, "the_guest's_neighbours": [{"to": "3 N", "distance_Å": 1.92, "stretching_constant_eV_per_Å2": 16.5}, {"to": "1 N", "distance_Å": 2.01, "stretching_constant_eV_per_Å2": 10.1}], "Al's_neighbours_in_the_pure_crystal": [{"to": "3 N", "distance_Å": 1.89, "stretching_constant_eV_per_Å2": 8.8}, {"to": "1 N", "distance_Å": 1.9, "stretching_constant_eV_per_Å2": 7.9}], "principal_stiffnesses_against_moving_that_atom_alone_eV_per_Å2": {"Ir": [17.5, 34.4, 34.4], "Al in the pure crystal": [20.6, 22.8, 22.8]}}, "PBEsol": {"mean_conductivity_at_300_K_without_free_carriers_W_per_m_K": {"pure": 308, "1e17 per cm³": 304, "1e18 per cm³": 283, "1e19 per cm³": 211, "1e20 per cm³": 88.0, "1e21 per cm³": 20.9}, "defects_per_cm3_that_lower_it_by": {"a tenth": 1.3e+18, "half": 3e+19}, "with_1e20_defects_per_cm3": {"fall_at_300_K_percent": 71, "added_thermal_resistivity_at_300_K_m_K_per_kW": 8.1, "conductivity_at_300_K_with_part_of_the_scattering_W_per_m_K": {"the change of mass alone": 109, "the change of the bonds alone": 168}, "other_conductivities_W_per_m_K": {"across c, at 300 K": {"pure": 314, "with_defects": 86.9}, "along c, at 300 K": {"pure": 297, "with_defects": 90.0}, "at 200 K": {"pure": 644, "with_defects": 104}, "at 400 K": {"pure": 201, "with_defects": 75.3}, "at 600 K": {"pure": 118, "with_defects": 57.9}, "with boundaries that limit free paths to 20 nm, at 300 K": {"pure": 35.5, "with_defects": 25.8}, "with boundaries that limit free paths to 100 nm, at 300 K": {"pure": 97.6, "with_defects": 48.6}, "with boundaries that limit free paths to 1000 nm, at 300 K": {"pure": 211, "with_defects": 67.0}}, "below_which_half_of_the_heat_is_carried_by_relaxation_times_at_300_K": {"frequency_THz": {"pure": 5.2}, "free_path_nm": {"pure": 260}}, "mean_scattering_rates_of_phonons_at_300_K_per_ns": {"2 THz": {"by_the_defects": 190, "by_their_mass_alone": 11, "by_their_bonds_alone": 0.84, "in_the_pure_crystal": 3.7}, "3 THz": {"by_the_defects": 330, "by_their_mass_alone": 250, "by_their_bonds_alone": 6.6, "in_the_pure_crystal": 7.8}, "4 THz": {"by_the_defects": 180, "by_their_mass_alone": 390, "by_their_bonds_alone": 55, "in_the_pure_crystal": 15}, "6 THz": {"by_the_defects": 81, "by_their_mass_alone": 70, "by_their_bonds_alone": 84, "in_the_pure_crystal": 36}, "8 THz": {"by_the_defects": 120, "by_their_mass_alone": 65, "by_their_bonds_alone": 95, "in_the_pure_crystal": 70}, "12 THz": {"by_the_defects": 160, "by_their_mass_alone": 73, "by_their_bonds_alone": 110, "in_the_pure_crystal": 180}}}, "lowest_resonance": {"frequency_THz": 2.2}, "the_guest's_neighbours": [{"to": "3 N", "distance_Å": 1.92, "stretching_constant_eV_per_Å2": 16.2}, {"to": "1 N", "distance_Å": 2.03, "stretching_constant_eV_per_Å2": 9.2}], "Al's_neighbours_in_the_pure_crystal": [{"to": "3 N", "distance_Å": 1.89, "stretching_constant_eV_per_Å2": 8.8}, {"to": "1 N", "distance_Å": 1.9, "stretching_constant_eV_per_Å2": 7.9}], "principal_stiffnesses_against_moving_that_atom_alone_eV_per_Å2": {"Ir": [15.8, 33.1, 33.1], "Al in the pure crystal": [19.6, 21.8, 21.8]}}}, "agreement": "At 300 K, 1e20 of these defects per cm³ lower the mean conductivity by 71% in r²SCAN, 71% in HSE06 and 71% in PBEsol. So the methods agree closely on the added resistivity, whose largest value is 1.11 times the smallest. Beside that of the Al that it replaces, the guest's mean stiffness is 19% higher in r²SCAN, 30% higher in HSE06 and 30% higher in PBEsol. In every method the change of mass alone scatters more than that of the bonds. The lowest resonance is at 2.3 THz in r²SCAN, 2.2 THz in HSE06 and 2.2 THz in PBEsol.", "structure": {"host": {"cell_in_Å": {"r²SCAN": {"a": 3.105, "c": 4.976}, "HSE06": {"a": 3.104, "c": 4.975}, "PBEsol": {"a": 3.113, "c": 4.982}}, "sites_in_r²SCAN": [["Al", "2b", 0.3333, 0.6667, 0.0017], ["N", "2b", 0.3333, 0.6667, 0.3833]], "starting_structure": "a measured one from the Crystallography Open Database"}, "the_guest's_place_in_r²SCAN_as_fractions_of_the_cell": [0.332, 0.665, 0.962], "nearby_atoms_in_r²SCAN_in_Å_from_the_guest_with_x_along_a_and_y_in_the_plane_of_a_and_b": [["Ir", 0.0, 0.0, 0.0], ["N", 1.64, -0.94, -0.43], ["N", 0.01, 1.88, -0.43], ["N", -1.63, -0.94, -0.43], ["N", 0.0, 0.0, 2.04], ["N", 0.0, 0.0, -2.79], ["Al", 1.6, -0.92, -2.38], ["Al", 0.0, 1.85, -2.38], ["Al", -1.59, -0.92, -2.38], ["Al", -1.61, 2.74, 0.23], ["Al", 1.57, -2.77, 0.23], ["Al", 3.19, 0.04, 0.23], ["Al", 1.62, 2.74, 0.23], ["Al", -3.18, 0.03, 0.23], ["Al", -1.56, -2.77, 0.23], ["Al", -1.58, -0.91, 2.69], ["Al", 1.59, -0.91, 2.69], ["Al", 0.0, 1.83, 2.69]]}, "notes": {"on all the methods": ["These values are for this defect alone, spread at random, with no clusters or precipitates. The higher concentrations may be far more than the crystal can dissolve.", "A charged defect comes with free carriers or with other defects that balance its charge, and their own scattering is left out, as is any heat that carriers conduct. For a shallow dopant, the free carriers can scatter more than the dopant does.", "The charge's pull on the ions is included only within the supercell. In 16 tests in r²SCAN, carrying it on to 11 Å by Coulomb's law typically raised the added resistivity by about 10% (from −4 to +21%), so it's probably a little low here, unless other charges screen that pull. The rates at the lowest frequencies typically rose by half, and at most nearly threefold, while some others fell. In 56 more tests it moved the lowest resonance by over 10% in about a tenth, and at most by a factor of two.", "Spin–orbit coupling is left out.", "In r²SCAN, the added resistivity at 1e20 per cm³ changes by 2.1% without the finest mesh of wavevectors, by relaxation times, and by 4.7% if the second neighbours' own force constants come from the strain alone.", "In the small supercell, one k-point leaves a force of up to 0.14 eV/Å in r²SCAN on the structure that was relaxed with several. So the defect feels its periodic images strongly there, and the other methods' differences from r²SCAN are less sure.", "The pure crystal's own force constants and scattering rates were calculated once beforehand, in 203 core-hours, which the runs below leave out.", "VASP prints its BRMIX warning once in a charged cell's first, rough run, since that starts from neutral atoms' density. That one is harmless."]}, "run_times": ["r²SCAN relaxation in VASP, 2 runs (72 to 192 atoms): 496 to 678 s each on 32 vCPUs (AMD EPYC, Intel Xeon).", "r²SCAN relaxation in VASP (72 atoms): 91 s on 16 vCPUs (AMD EPYC).", "r²SCAN force constants in VASP (72 atoms): 1,445 s on 16 vCPUs (AMD EPYC).", "the change in the force constants, and the supercell's stability, 4 runs: 1 to 2 s each on 4 vCPUs (AMD EPYC).", "r²SCAN force constants in VASP, 2 runs (192 atoms): 818 to 3,845 s each on 32 vCPUs (Intel Xeon).", "the T-matrix, and the Boltzmann equation in phono3py, 3 runs: 236 to 324 s each on 16 vCPUs (AMD EPYC).", "the scattering's phase shifts, for any resonances, 3 runs: 43 to 90 s each on 16 vCPUs (AMD EPYC).", "HSE06 relaxation in VASP (72 atoms): 362 s on 16 vCPUs (AMD EPYC).", "HSE06 force constants in VASP (72 atoms): 1,284 s on 16 vCPUs (AMD EPYC).", "PBEsol relaxation in VASP (72 atoms): 110 s on 16 vCPUs (AMD EPYC).", "PBEsol force constants in VASP (72 atoms): 277 s on 16 vCPUs (AMD EPYC)."]}